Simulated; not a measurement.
{"formula": "MgSi2B12", "space_group": "Pnma", "property": "refractive index and optical absorption", "method": {"name": "r²SCAN by independent particles, moved to HSE06's gap, without excitons, local fields, phonons or spin–orbit coupling", "program": "dft", "known_error": "In our tests on 54 crystals with direct gaps over 1.2 eV, it missed the refractive index measured below the gap by 3% on average, while Abbe numbers were about a quarter too high, and absorption near the edge was often only half the measured."}, "notes": ["The onsets share the error of HSE06's gap. In our tests on 150 semiconductors to which it gave 1 to 4 eV, HSE06 missed the measured gap by 0.3 eV on average, and was up to about 1 eV too narrow in ionic ones.", "Coordinates of k are in the reciprocal axes of the conventional cell.", "The remaining notes are on the crystal's structure and ground state.", "The gap in r²SCAN is typically 20 to 30% too narrow, by our tests."], "structure": {"cell": {"a": 11.003, "b": 6.113, "c": 8.377}, "sites": [["Mg", "4c", 0.0709, 0.25, 0.1589], ["Si", "4c", 0.0817, 0.25, 0.8679], ["Si", "4c", 0.4155, 0.25, 0.1012], ["B", "4c", 0.1007, 0.25, 0.4454], ["B", "4c", 0.1534, 0.25, 0.6487], ["B", "4c", 0.3526, 0.25, 0.3454], ["B", "4c", 0.403, 0.25, 0.5569], ["B", "8d", 0.1693, 0.5148, 0.9668], ["B", "8d", 0.1728, 0.017, 0.5301], ["B", "8d", 0.2082, 0.5919, 0.1662], ["B", "8d", 0.213, 0.091, 0.3335]], "relaxed_in": "r²SCAN", "starting_structure": "a measured one from the Crystallography Open Database"}, "values": {"refractive_index_at_long_wavelengths": 2.79, "electronic_permittivity": 7.78, "refractive_index_at_589_nm": 2.94, "refractive_index_at_589_nm_by_polarisation": {"along a": 2.93, "along b": 2.95, "along c": 2.95}, "birefringence_at_long_wavelengths": 0.016, "birefringence_at_589_nm": 0.026, "abbe_number": null, "onset_of_direct_absorption_at_1_per_μm_eV": 3.11, "onset_above_band_gap_eV": 0.47, "onset_of_direct_absorption_at_10_per_μm_eV": 3.63, "direct_absorption_at_589_nm_per_μm": 0, "efficiency_of_an_ideal_solar_cell_0.5_μm_thick_by_direct_absorption_percent": 3.3}, "ground_state": {"method": "r²SCAN", "program": "dft", "energy_above_hull_meV_per_atom": 0, "magnetic_order": "none"}, "notes_on_the_results": {"notes": ["Every transition is moved up by 0.51 eV, which makes the least direct gap 2.73 eV, as in HSE06. The band gap in HSE06 is 2.64 eV, and without phonons nothing is absorbed between the two.", "The transition across r²SCAN's least direct gap, at a point near k = (0, 0.11, 0), is forbidden or nearly so: its Kane energy 2|p|²/m is under 0.01 eV. The first transition at that point whose mean Kane energy is 1 eV or more lies 1.65 eV higher.", "Direct absorption that is under 1 per μm, but can still matter in a thick piece, begins at the least direct gap of 2.73 eV.", "Some polarisation reaches 1 per μm at 3.03 eV, and at 3.18 eV all of them do, a spread of 0.15 eV. By axis, it is first reached at 3.15 eV along a, 3.03 eV along b and 3.18 eV along c.", "Up to 10 eV, the mean ε₂, smoothed, has a peak of 17 at 7.2 eV.", "The mean index rises by 0.1309 from 656 to 486 nm, for an Abbe number of 14.8, which doesn't count, since the crystal absorbs at or near those wavelengths.", "Sunlight (AM1.5G) offers 4.6 mA/cm² above the band gap of 2.64 eV, of which a film 500 nm thick on a mirror, with no reflection at its front, absorbs 1.5 by direct transitions. With only the radiative loss of a perfect absorber with that gap, a film's efficiency would be 3.3%."]}, "run_times": {"this_property": ["HSE06 single point with band energies (60 atoms, 16 k-points, bands at 4 k-points): 39 s on 32 vCPUs (AMD EPYC).", "r²SCAN single point with independent-particle optics, 2 runs (60 atoms, 36 k-points): 14 s (1 k-point for the optics, 77 empty bands) and 6.0 min (140 empty bands) on 16 vCPUs (AMD EPYC).", "Together these used 2.0 vCPU-hours."]}}